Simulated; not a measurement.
{"formula": "RaSr4Cl10", "space_group": "R-3m", "property": "spin–orbit splittings at the band edges", "method": {"name": "r²SCAN with spin–orbit coupling", "program": "dft", "known_error": "In our tests on 11 semiconductors with no atom heavier than tellurium, r²SCAN's split-off energies were typically 5% under the measured ones (in Carrier and Wei, arXiv:cond-mat/0403409), while its gaps are usually too narrow, and its spin splittings have had only one test against measurement (Sakano et al., arXiv:1205.3005)."}, "notes": ["The bands, and so the gap, were made self-consistent with spin–orbit coupling, with no atom moved.", "The crystal has an inversion, which with time reversal keeps every level twofold, so no band's spins are split.", "Coordinates of k are in the reciprocal axes of the conventional cell.", "The remaining notes are on the crystal's structure and ground state.", "Nearly all the compounds of Ra from which the hull is built are copies of like elements' compounds, so a missing competing phase is likelier than usual.", "The gap of a halide in r²SCAN+rVV10 is typically 25 to 35% too narrow, by our tests."], "values": {"r²SCAN_gap_without_the_coupling_eV": 5.83, "r²SCAN_gap_with_the_coupling_eV": 5.83, "valence_top_at": "zone-boundary point k = (0, 0.5, 1)", "conduction_bottom_at": "Γ", "valence_spin_splitting_meV": 0, "valence_spin_splitting_coefficient_α_eV_Å": 0, "conduction_spin_splitting_meV": 0, "conduction_spin_splitting_coefficient_α_eV_Å": 0}, "structure": {"cell": {"a": 5, "c": 60.965}, "sites": [["Ra", "3a", 0, 0, 0], ["Sr", "6c", 0, 0, 0.1989], ["Sr", "6c", 0, 0, 0.4033], ["Cl", "6c", 0, 0, 0.054], ["Cl", "6c", 0, 0, 0.1501], ["Cl", "6c", 0, 0, 0.2477], ["Cl", "6c", 0, 0, 0.3539], ["Cl", "6c", 0, 0, 0.4521]], "relaxed_in": "r²SCAN+rVV10", "starting_structure": "a guess, made by putting other elements into another crystal's structure, with its cell estimated from like compounds, by learned potentials and a fit to DFT's volumes"}, "ground_state": {"method": "r²SCAN+rVV10", "program": "dft", "energy_above_hull_meV_per_atom": 21, "magnetic_order": "none"}, "notes_on_the_results": {"notes": ["Without the coupling, neither edge is a threefold level that lies clear of the other bands, so no split-off energy is given."]}, "run_times": {"this_property": ["r²SCAN single point, 2 runs (15 atoms): 11 s (25 k-points) and 29 s (121 k-points) on 4 vCPUs (Intel Xeon).", "r²SCAN single point with band energies, 2 runs (15 atoms, 25 k-points): 6 s (bands at 40 k-points) and 9 s (bands at 34 k-points) on 16 vCPUs.", "r²SCAN single point with band energies (15 atoms, 25 k-points, bands at 12 k-points): 21 s on 4 vCPUs (Intel Xeon).", "r²SCAN+SOC single point with band energies (15 atoms, 25 k-points, with a search for the band edges over many further k-points): 2.4 min on 16 vCPUs (AMD EPYC).", "Together these used 47 vCPU-minutes."]}}